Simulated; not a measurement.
{"material": "amorphous SiO₂/largely crystalline HfO₂ with an oxide layer of 75% Ac and 25% Y", "family": "dipole layers between amorphous silica and largely crystalline hafnia", "design": {"dopant": "Y", "codopant": "Ac", "share": 75}, "added_cations_1e14_per_cm2": {"Ac": 5.44, "Y": 1.81}, "method": "Learned potentials made this structure. NEP89 quenched the two films, and PET-MAD relaxed them, and then, with every mass set to 25 u, melted the middle of the stack at 5000 K, held it at 3200 K for 4.5 ps, cooled it to 1400 K in 9 ps and then to 100 K, and relaxed it. r²SCAN at 500 eV (PAW, Γ point, dipole correction) then relaxed it for up to 12 steps, towards 0.12 eV/Å. Atoms tagged 0 stayed where the potentials put them, and those tagged 2 moved as one body. The undoped stacks' and crystalline oxides' values were calculated beforehand in the DFT code, with the same PAW files. A threshold shift is the vacuum step of a blank, which is the same stack with a layer of HfO₂, less this stack's.", "check_against_measurements": "This method missed its check: for six elements, differences between mean shifts were 0.32 V off, where 0.25 was allowed and predicting no change gives 0.44. That supports a large change's direction, and not its size. The other quantities are unchecked. No measured shift was compared for Ac. Measured with Y alone, in other stacks: −0.14 V for 0.1 nm of its oxide, and −0.22 V for 0.7 nm (Zheng et al., IEEE Transactions on Electron Devices, 2022).", "limits": "There is no silicon channel, gate metal or fixed charge, and the layer was put at the interface by hand. The potentials have no explicit long-range electrostatics. PET-MAD's energies favour large dipoles more than r²SCAN's do, so it probably exaggerates differences between layers. The slab's free faces can set its gap. The melt's height is fixed by an assumed volume for each oxide, which the added thickness mostly repeats.", "note": "This is one small glass. Its step scatters from glass to glass by 0.6 to 1.2 V, depending on the layer, so only the mean of many is a prediction. A state's shares are as the DFT code divides it among the atoms, and another division would give other shares.", "zero_of_the_shifts": "The blank only adds HfO₂ to HfO₂, which should shift nothing, yet its vacuum step lies 0.26 ± 0.05 V from that of the stack with no layer, for an unknown cause. So the zero of these shifts is unsure by about that much, and those from the blank were mostly more negative than the measured ones.", "threshold_shift_of_all_cells_V": {"mean": -0.555, "standard_error": 0.07, "cells": 128, "mean_from_the_stack_with_no_layer": -0.291}, "r2SCAN": {"vacuum_step_hafnia_less_silica_eV": 0.23, "slab_gap_eV": 3.707, "highest_filled_state_shares": {"O": 0.91, "Si": 0.0, "Hf": 0.03, "Ac": 0.06, "Y": 0.0}, "lowest_empty_state_shares": {"O": 0.66, "Si": 0.25, "Hf": 0.06, "Ac": 0.02, "Y": 0.02}, "threshold_shift_V": -0.964, "largest_force_left_eV_per_angstrom": 0.11, "dopants": {"Ac": {"effective_coordination_number": 5.8, "oxygen_bond_angstrom": 2.527, "share_of_its_oxygens_on_Si": 0.31, "share_of_its_oxygens_on_Hf": 0.72}, "Y": {"effective_coordination_number": 4.39, "oxygen_bond_angstrom": 2.204, "share_of_its_oxygens_on_Si": 0.67, "share_of_its_oxygens_on_Hf": 0.22}}, "Si_O_Si_bridges": 42, "oxygens_on_one_Si": 12, "O_O_bonds": 0}, "structure_from_the_learned_potentials": {"cell_angstrom": [10.5, 10.5, 30.0], "elements": "O O Si O O O O O O O Si O O O Si Si O O Si Si O O Si Si O O Si O Si Si O Si Si Si Si Si O Si Si O Si O Si O O O O O Si O O O O O O Si O O O O O O O Si O O Si O O O O O O Hf Hf Hf O O O Hf O O O O O Hf O O O Hf Hf Hf O O O Hf O O O O O Hf O O O O O O O Hf O O O O Hf O Hf O O Hf Hf O O O Hf O O O O O Hf O Hf Hf Hf Hf O Hf O O O Hf O Hf O O O Ac Ac O O Ac Ac O Y O O O O O Y O Ac Ac", "tags": "10100010110100101111011010000011100011111111101011110000100000100001011122112221211122111112122221211212212122121111121221112222222111121112222111111111111111111111", "positions_angstrom": [[8.398, 8.664, 10.283], [10.096, 2.97, 6.308], [1.016, 10.25, 11.509], [10.276, 7.886, 8.431], [8.275, 9.634, 7.788], [0.673, 5.413, 7.55], [8.132, 4.447, 10.719], [6.567, 9.819, 5.643], [1.354, 6.685, 10.106], [1.61, 1.267, 11.779], [7.968, 6.648, 6.657], [0.94, 4.393, 14.985], [10.433, 0.871, 7.853], [6.603, 4.826, 8.649], [8.298, 6.743, 13.967], [10.237, 1.318, 6.298], [8.68, 2.082, 13.26], [0.088, 5.022, 17.443], [4.173, 1.463, 13.202], [1.993, 7.209, 11.531], [8.426, 7.992, 5.801], [4.293, 1.524, 11.517], [8.819, 1.048, 12.081], [3.906, 7.888, 8.207], [3.645, 7.158, 11.8], [9.047, 0.356, 5.674], [1.273, 0.52, 8.684], [5.052, 3.951, 6.828], [8.095, 9.594, 6.175], [8.754, 8.41, 8.74], [5.59, 3.719, 10.857], [4.977, 7.538, 10.939], [4.325, 2.773, 10.489], [2.573, 0.771, 6.144], [4.541, 2.48, 7.278], [5.128, 10.182, 6.308], [1.7, 8.835, 12.058], [1.579, 2.599, 10.816], [7.545, 8.874, 11.634], [7.598, 10.437, 12.08], [6.591, 4.839, 10.258], [5.933, 8.646, 11.62], [0.18, 3.878, 16.341], [2.893, 3.536, 10.87], [1.474, 6.301, 12.715], [2.347, 10.496, 7.579], [5.731, 1.526, 13.648], [4.578, 6.407, 8.058], [9.268, 3.365, 10.258], [0.226, 3.561, 11.129], [8.076, 7.915, 12.809], [8.871, 1.834, 10.615], [7.896, 7.128, 8.226], [5.435, 1.147, 6.99], [3.135, 2.264, 6.482], [9.962, 4.317, 7.27], [3.532, 0.001, 13.668], [4.354, 2.448, 8.885], [2.32, 7.533, 7.968], [6.473, 6.124, 6.3], [8.878, 5.3, 6.547], [1.109, 0.936, 5.463], [4.3, 8.33, 9.698], [0.96, 6.769, 8.444], [9.624, 3.639, 8.717], [4.681, 8.892, 7.194], [5.628, 5.337, 7.451], [1.586, 1.984, 9.326], [3.78, 10.468, 5.384], [10.043, 10.425, 12.124], [3.389, 3.577, 17.198], [1.048, 9.991, 9.898], [5.836, 5.629, 22.605], [7.091, 2.127, 24.186], [1.087, 2.472, 20.541], [8.554, 2.199, 20.178], [8.56, 5.631, 22.792], [5.837, 2.128, 22.604], [5.799, 0.378, 24.561], [6.749, 0.142, 18.091], [5.798, 7.384, 24.561], [2.092, 8.994, 19.985], [9.726, 3.698, 21.032], [9.653, 7.869, 20.871], [0.544, 3.88, 24.553], [9.676, 7.379, 23.08], [7.013, 3.551, 20.269], [0.336, 7.837, 18.296], [4.513, 3.843, 20.855], [2.982, 8.666, 14.43], [9.836, 1.362, 17.202], [7.093, 9.126, 24.186], [8.612, 9.44, 19.007], [3.312, 2.13, 22.801], [5.84, 9.124, 22.603], [9.674, 3.879, 23.078], [0.545, 0.379, 24.554], [7.404, 7.172, 15.22], [8.561, 9.128, 22.793], [4.609, 7.207, 20.964], [6.238, 1.05, 16.309], [4.424, 7.382, 23.091], [0.58, 0.052, 18.139], [8.241, 7.377, 24.61], [2.986, 3.879, 24.613], [7.4, 6.813, 20.099], [5.798, 3.882, 24.562], [2.484, 6.092, 18.605], [8.239, 3.879, 24.605], [1.836, 9.128, 24.186], [1.761, 4.3, 20.391], [0.544, 7.379, 24.554], [9.846, 6.877, 14.437], [9.968, 0.598, 20.893], [6.05, 5.422, 20.494], [6.014, 9.146, 19.475], [5.393, 1.94, 20.464], [0.587, 5.623, 22.597], [9.205, 3.201, 16.078], [1.838, 5.627, 24.185], [7.093, 5.629, 24.186], [8.113, 1.661, 18.238], [4.333, 0.308, 21.03], [0.996, 2.438, 16.632], [9.674, 0.38, 23.08], [3.309, 9.132, 22.801], [2.985, 0.38, 24.616], [3.31, 5.631, 22.799], [0.584, 2.127, 22.599], [8.24, 0.378, 24.608], [4.425, 0.38, 23.092], [7.11, 0.779, 20.498], [0.187, 9.41, 19.853], [4.098, 8.939, 20.164], [7.632, 8.739, 20.58], [4.426, 3.882, 23.089], [3.417, 2.694, 13.931], [2.225, 7.727, 17.526], [2.737, 2.145, 19.463], [0.586, 9.124, 22.599], [8.557, 2.128, 22.792], [1.838, 2.129, 24.185], [2.984, 7.379, 24.614], [3.34, 4.326, 19.048], [5.116, 1.249, 18.631], [2.008, 9.299, 15.97], [5.382, 4.902, 15.369], [9.279, 8.34, 16.567], [2.976, 1.099, 17.315], [4.79, 8.482, 14.953], [2.899, 6.828, 15.79], [6.619, 10.01, 14.649], [10.487, 5.738, 19.742], [10.31, 2.468, 19.03], [10.41, 4.984, 13.263], [6.908, 8.994, 16.922], [3.861, 8.688, 18.086], [5.132, 5.354, 18.76], [8.172, 5.213, 13.458], [5.993, 6.28, 10.738], [3.268, 4.455, 15.227], [9.044, 0.051, 15.921], [5.492, 6.916, 16.76], [7.017, 3.205, 14.876]]}, "structure_after_r2SCAN": {"cell_angstrom": [10.5, 10.5, 30.0], "elements": "O O Si O O O O O O O Si O O O Si Si O O Si Si O O Si Si O O Si O Si Si O Si Si Si Si Si O Si Si O Si O Si O O O O O Si O O O O O O Si O O O O O O O Si O O Si O O O O O O Hf Hf Hf O O O Hf O O O O O Hf O O O Hf Hf Hf O O O Hf O O O O O Hf O O O O O O O Hf O O O O Hf O Hf O O Hf Hf O O O Hf O O O O O Hf O Hf Hf Hf Hf O Hf O O O Hf O Hf O O O Ac Ac O O Ac Ac O Y O O O O O Y O Ac Ac", "tags": "10100010110100101111011010000011100011111111101011110000100000100001011122112221211122111112122221211212212122121111121221112222222111121112222111111111111111111111", "positions_angstrom": [[8.387, 8.686, 10.258], [10.096, 2.97, 6.308], [1.01, 10.205, 11.497], [10.276, 7.886, 8.431], [8.275, 9.634, 7.788], [0.673, 5.413, 7.55], [8.129, 4.418, 10.692], [6.567, 9.819, 5.643], [1.341, 6.646, 10.078], [1.603, 1.226, 11.751], [7.968, 6.648, 6.657], [0.95, 4.362, 14.922], [10.433, 0.871, 7.853], [6.603, 4.826, 8.649], [8.309, 6.734, 13.89], [10.237, 1.318, 6.298], [8.753, 2.145, 13.142], [0.019, 5.068, 17.311], [4.174, 1.388, 13.173], [1.97, 7.148, 11.522], [8.426, 7.992, 5.801], [4.292, 1.472, 11.472], [8.831, 1.044, 12.025], [3.906, 7.888, 8.207], [3.629, 7.135, 11.762], [9.047, 0.356, 5.674], [1.273, 0.52, 8.684], [5.052, 3.951, 6.828], [8.095, 9.594, 6.175], [8.754, 8.41, 8.74], [5.58, 3.712, 10.845], [4.97, 7.536, 10.937], [4.321, 2.75, 10.499], [2.573, 0.771, 6.144], [4.541, 2.48, 7.278], [5.128, 10.182, 6.308], [1.648, 8.762, 12.018], [1.587, 2.565, 10.812], [7.531, 8.895, 11.607], [7.589, 10.46, 12.026], [6.588, 4.83, 10.264], [5.922, 8.655, 11.595], [0.174, 3.866, 16.275], [2.891, 3.514, 10.868], [1.481, 6.173, 12.654], [2.347, 10.496, 7.579], [5.733, 1.441, 13.595], [4.578, 6.407, 8.058], [9.267, 3.328, 10.25], [0.225, 3.515, 11.094], [8.083, 7.909, 12.732], [8.877, 1.783, 10.524], [7.896, 7.128, 8.226], [5.435, 1.147, 6.99], [3.135, 2.264, 6.482], [9.962, 4.317, 7.27], [3.493, -0.057, 13.603], [4.354, 2.448, 8.885], [2.32, 7.533, 7.968], [6.473, 6.124, 6.3], [8.878, 5.3, 6.547], [1.109, 0.936, 5.463], [4.304, 8.335, 9.685], [0.96, 6.769, 8.444], [9.624, 3.639, 8.717], [4.681, 8.892, 7.194], [5.628, 5.337, 7.451], [1.604, 1.979, 9.305], [3.78, 10.468, 5.384], [10.03, 10.393, 12.083], [3.439, 3.528, 17.134], [1.052, 9.974, 9.876], [5.907, 5.553, 22.554], [7.162, 2.051, 24.136], [1.121, 2.384, 20.465], [8.598, 2.138, 20.116], [8.63, 5.555, 22.741], [5.908, 2.052, 22.554], [5.87, 0.302, 24.511], [6.8, 0.074, 18.057], [5.868, 7.308, 24.51], [2.169, 8.988, 19.863], [9.776, 3.607, 20.996], [9.714, 7.801, 20.834], [0.615, 3.804, 24.502], [9.746, 7.303, 23.029], [7.054, 3.484, 20.196], [0.393, 7.786, 18.281], [4.558, 3.773, 20.817], [2.996, 8.59, 14.44], [9.869, 1.344, 17.122], [7.164, 9.05, 24.136], [8.665, 9.362, 18.97], [3.382, 2.054, 22.75], [5.911, 9.048, 22.552], [9.745, 3.803, 23.028], [0.616, 0.303, 24.503], [7.445, 7.191, 15.143], [8.632, 9.052, 22.742], [4.661, 7.134, 20.91], [6.242, 0.996, 16.287], [4.494, 7.306, 23.04], [0.57, 0.02, 18.071], [8.312, 7.301, 24.559], [3.057, 3.803, 24.562], [7.452, 6.708, 20.025], [5.869, 3.806, 24.511], [2.492, 5.983, 18.532], [8.31, 3.803, 24.554], [1.907, 9.052, 24.136], [1.802, 4.21, 20.343], [0.615, 7.303, 24.503], [9.869, 6.853, 14.311], [10.04, 0.549, 20.83], [6.091, 5.338, 20.435], [6.08, 9.069, 19.443], [5.445, 1.868, 20.412], [0.658, 5.547, 22.546], [9.212, 3.175, 16.0], [1.908, 5.551, 24.134], [7.164, 5.553, 24.135], [8.166, 1.576, 18.184], [4.402, 0.234, 20.992], [1.018, 2.458, 16.592], [9.745, 0.304, 23.03], [3.38, 9.056, 22.75], [3.056, 0.304, 24.565], [3.381, 5.555, 22.748], [0.655, 2.051, 22.548], [8.311, 0.302, 24.557], [4.496, 0.304, 23.041], [7.159, 0.723, 20.436], [0.243, 9.355, 19.768], [4.173, 8.875, 20.109], [7.707, 8.628, 20.526], [4.497, 3.806, 23.039], [3.435, 2.654, 13.86], [2.278, 7.654, 17.51], [2.776, 2.086, 19.394], [0.657, 9.048, 22.548], [8.628, 2.052, 22.742], [1.909, 2.053, 24.134], [3.054, 7.303, 24.563], [3.375, 4.244, 18.998], [5.146, 1.152, 18.605], [2.029, 9.233, 15.974], [5.368, 4.875, 15.288], [9.389, 8.31, 16.496], [3.045, 1.06, 17.22], [4.806, 8.458, 14.93], [2.914, 6.777, 15.729], [6.678, 9.934, 14.634], [10.511, 5.651, 19.684], [10.333, 2.468, 18.96], [10.362, 4.902, 13.243], [6.99, 8.939, 16.896], [3.958, 8.545, 18.043], [5.162, 5.265, 18.712], [8.143, 5.21, 13.39], [5.984, 6.274, 10.722], [3.278, 4.427, 15.174], [9.11, 0.036, 15.82], [5.561, 6.873, 16.734], [6.978, 3.148, 14.855]]}, "run_times": ["melt and quench of 2 cells with the learned potential PET-MAD, 64 runs (164 atoms): 2,298 to 8,428 s each on 4 vCPUs (AMD EPYC, Intel Xeon).", "r²SCAN relaxation, 128 runs (164 atoms): 363 to 3,059 s each on 16 vCPUs (AMD EPYC, Intel Xeon).", "HSE06 single point, 4 runs (164 atoms): 1,008 to 1,417 s each on 16 vCPUs (AMD EPYC, Intel Xeon)."]}